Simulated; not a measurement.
{"formula": "VPt2Au", "space_group": "P4/mmm", "property": "magnetic ground state among collinear orders", "method": {"name": "r²SCAN", "program": "dft", "known_error": "On metals of V to Ni other than oxides and halides in our tests, it told rightly whether a magnet has a net moment or is an antiferromagnet in 82 of 96, made strong magnets' net moments 14% too large on average, and gave moments to 13 of 22 that have no magnetic order. Its competing phases and elements may have used any of our builds. Put on one zero, their energies agreed within 0.13 meV per atom in nine of ten, but about one magnetic run in fifty ended in another state."}, "notes": ["The moments are spins alone, and a site's is that within a sphere whose radius is about 0.4 of its atom's shortest bond.", "The values with spin–orbit coupling rest on a further run, with no atom moved and the spins started along c. All the others leave it out.", "Plain r²SCAN's moments in the antiferromagnetic metals that we tested were about right where the measured ones are large, but 1 to 2 μB too high where those are about 2 μB or less. Plain r²SCAN also gives moments, small or large, to many metals that have no magnetic order."], "caution": "Some of these results are doubtful; see the notes after them.", "values": {"magnetic_order": "antiferromagnetic", "kind_of_order_is_decided_in_this_method": true, "net_moment_μB_per_formula_unit": 0.0, "site_moments_μB": {"V": [1.19, -1.19]}, "with_spin_orbit": {"sizes_of_spin_moments_μB": {"V": 1.13}}, "without_it_on_the_same_k_points": {"sizes_of_spin_moments_μB": {"V": 1.2}}, "list_of_orders": [{"order": "spins opposed in half of the V–V pairs at 2.80 Å and all at 7.90 Å", "energy_meV_per_magnetic_atom": -34}, {"order": "the ground state's order (spins opposed in 3/4 of the V–V pairs at 2.80 Å and half at 7.90 Å)", "energy_meV_per_magnetic_atom": -33}, {"order": "spins opposed in 3/4 of the V–V pairs at 2.80 Å and all at 7.90 Å", "energy_meV_per_magnetic_atom": -32}, {"order": "spins opposed in 3/4 of the V–V pairs at 2.80 Å and none at 7.90 Å", "energy_meV_per_magnetic_atom": -31}, {"order": "spins opposed in all of the V–V pairs at 2.80 Å and all at 7.90 Å", "energy_meV_per_magnetic_atom": -24}, {"order": "parallel spins", "energy_meV_per_magnetic_atom": 0}]}, "structure": {"cell": {"a": 2.777, "c": 7.975}, "sites": [["V", "1a", 0, 0, 0], ["Pt", "2h", 0.5, 0.5, 0.2239], ["Au", "1b", 0, 0, 0.5]], "relaxed_in": "r²SCAN", "starting_structure": "a calculated one from the Alexandria database"}, "ground_state": {"method": "r²SCAN", "program": "dft", "energy_above_hull_meV_per_atom": 49}, "notes_on_the_results": {"notes": ["By their coarse meshes of k-points, the list's energies can be several meV off.", "Spins are opposed in 3/4 of the V–V pairs at 2.78 Å and in half at 3.93 Å.", "This is the lowest state found from 13 collinear starts. The list's distances and energies, per V, are from rougher runs with fewer k-points, on the structure relaxed from parallel spins. With the two compared states relaxed and with the full k-points, this state lies 42 meV per V below the state without moments. The order that is lowest in the list ends 5.9 meV per V above this one. The list leaves out further states, from −27 up.", "By our own fit to the orders' energies, the couplings compete. So a non-collinear order, which this search leaves out, may be lower.", "In its magnetic order, a distortion strains the crystal by up to 0.5% and shifts atoms by up to 0.03 Å, which is averaged out in the structure that is given."]}}